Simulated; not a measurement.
{"material": "amorphous SiO₂/largely crystalline HfO₂ with an oxide layer of 50% Ce and 50% Gd, at 10.9×10¹⁴ cations/cm²", "family": "thinner and thicker dipole layers between amorphous silica and largely crystalline hafnia", "design": {"dopant": "Ce", "codopant": "Gd", "share": 50, "cations": 12}, "added_cations_1e14_per_cm2": {"Ce": 5.44, "Gd": 5.44}, "method": "Learned potentials made this structure. NEP89 quenched the two films, and PET-MAD relaxed them, and then, with every mass set to 25 u, melted the middle of the stack at 5000 K, held it at 3200 K for 4.5 ps, cooled it to 1400 K in 9 ps and then to 100 K, and relaxed it. r²SCAN in VASP at 420 eV (PAW, Γ point, dipole correction) then relaxed it for up to 12 steps, towards 0.12 eV/Å. Atoms tagged 0 stayed where the potentials put them, and those tagged 2 moved as one body. A threshold shift is the vacuum step of a blank, which is the same stack with a layer of HfO₂, less this stack's. The learned potential is poor for open 4f shells, so it melted Y in place of Gd, and only the DFT relaxation tells the two apart. There Gd is trivalent, with its 4f electrons held in the core, so their levels are left out of the gap. Our DFT code has no PAW file of Eu, Gd or Yb with 4f in the core, so VASP calculated these cells. The undoped ones are our DFT code's. The blank's layer has as many cations as this one. What HSE06 adds to the blank is taken from a blank with eight. No cell was tested for whether bonds still join the silica to the hafnia.", "check_against_measurements": "At this dose the method failed its check. With La, Al and Y, mean shifts from the blank were 0.37 V off, where predicting no shift gives 0.29, though the three came out in the measured order. From the stack with no layer, which wasn't the check's zero, they were 0.20 V off. The measured values were interpolated or scaled from other doses, and the other elements and quantities are unchecked at this one. No measured shift was compared for Ce. Measured with Gd alone, in other stacks: about −0.35 V from a cap of unknown dose, though +0.11 V without the gate's silicon overlayer (Caraveo-Frescas et al., Applied Physics Letters, 2012).", "limits": "There is no silicon channel, gate metal or fixed charge, and the layer was put at the interface by hand. The potentials have no explicit long-range electrostatics. PET-MAD's energies favour large dipoles more than r²SCAN's do, so it probably exaggerates differences between layers. The slab's free faces can set its gap. The melt's height is fixed by an assumed volume for each oxide, which the added thickness mostly repeats.", "note": "This is one small glass. Its step scatters from glass to glass by 0.6 to 1.2 V, depending on the layer, so only the mean of many is a prediction. A state's shares are of its weight inside VASP's PAW spheres, and another division would give other shares.", "zero_of_the_shifts": "The blank only adds HfO₂ to HfO₂, which should shift nothing, yet its vacuum step lies 0.41 ± 0.05 V from that of the stack with no layer, for an unknown cause. So the zero of these shifts is unsure by about that much, and those from the blank were mostly more negative than the measured ones.", "threshold_shift_of_all_cells_V": {"mean": -0.702, "standard_error": 0.07, "cells": 125, "mean_from_the_stack_with_no_layer": -0.285}, "r2SCAN": {"vacuum_step_hafnia_less_silica_eV": -1.463, "slab_gap_eV": 1.392, "highest_filled_state_shares": {"O": 0.91, "Si": 0.0, "Hf": 0.07, "Gd": 0.0, "Ce": 0.02}, "lowest_empty_state_shares": {"O": 0.01, "Si": 0.0, "Hf": 0.0, "Gd": 0.0, "Ce": 0.99}, "threshold_shift_V": 0.106, "largest_force_left_eV_per_angstrom": 1.031, "dopants": {"Ce": {"effective_coordination_number": 5.55, "oxygen_bond_angstrom": 2.264, "share_of_its_oxygens_on_Si": 0.34, "share_of_its_oxygens_on_Hf": 0.53}, "Gd": {"effective_coordination_number": 5.3, "oxygen_bond_angstrom": 2.283, "share_of_its_oxygens_on_Si": 0.35, "share_of_its_oxygens_on_Hf": 0.5}}, "Si_O_Si_bridges": 41, "oxygens_on_one_Si": 14, "O_O_bonds": 0}, "structure_from_the_learned_potentials": {"cell_angstrom": [10.5, 10.5, 31.0], "elements": "O Si O Si O O O Si Si Si Si O O O O O O O Si O O O O O O O O Si Si O O O Si Si Si Si O O O O O Si O Si Si O O Si O O O Si Si Si O O Si O O O O O O O O O O Si Si O O Si O O O O Hf O Hf O Hf O O O O O O O Hf O O O O Hf O Hf Hf Hf Hf Hf O O O O O O O O Hf Hf O O O O O O O O Hf Hf O O Hf O Hf O O Hf O Hf O Hf O O Hf O Hf O Hf Hf O Hf O O O O O O O O O Gd O O O O O O O O Ce Gd O O Ce Gd O Ce Gd Ce Ce Ce O O Gd O Gd", "tags": "111000110111011110001100110111010010110011110001111000000001000001000001122112111111121221121221221122221211112111222112122222222112112122121122111111111111111111111111111111111", "positions_angstrom": [[8.594, 4.615, 12.504], [7.092, 4.61, 13.205], [6.264, 2.924, 9.659], [8.991, 2.382, 6.513], [5.299, 9.043, 7.412], [9.316, 6.219, 5.427], [3.478, 8.634, 12.003], [7.712, 0.605, 11.782], [4.609, 7.704, 7.995], [1.979, 5.407, 11.254], [7.955, 10.338, 16.867], [2.77, 1.286, 10.974], [9.418, 9.768, 7.774], [8.52, 1.208, 13.006], [7.003, 5.48, 9.843], [2.021, 6.929, 10.618], [4.473, 4.942, 9.765], [3.86, 3.095, 8.3], [1.38, 1.75, 6.872], [6.755, 5.609, 5.419], [4.322, 7.542, 14.362], [4.284, 7.875, 9.586], [10.026, 8.776, 5.426], [5.055, 3.831, 6.16], [6.029, 4.328, 11.971], [8.208, 1.349, 10.395], [8.08, 2.36, 7.867], [2.94, 8.243, 10.468], [9.562, 5.611, 11.652], [9.126, 7.125, 12.011], [10.437, 7.407, 7.624], [5.42, 1.213, 19.779], [5.292, 5.45, 6.093], [2.692, 6.386, 6.444], [2.508, 0.577, 9.548], [8.342, 5.941, 9.052], [10.429, 9.279, 12.696], [9.537, 5.464, 10.019], [0.071, 2.704, 6.785], [8.96, 0.892, 5.808], [1.984, 4.399, 9.957], [3.091, 8.298, 13.606], [0.563, 5.209, 12.038], [9.416, 8.674, 11.594], [9.948, 10.167, 6.276], [8.339, 5.241, 7.612], [8.464, 3.611, 5.594], [7.284, 1.742, 9.138], [6.071, 0.77, 11.873], [4.605, 6.268, 17.979], [7.21, 3.348, 14.304], [4.161, 2.634, 6.778], [5.199, 0.071, 7.927], [8.218, 5.172, 5.993], [0.951, 0.298, 6.274], [2.693, 2.35, 6.106], [10.4, 7.28, 5.994], [2.547, 5.174, 7.537], [3.906, 0.121, 8.905], [10.1, 8.72, 10.112], [8.208, 7.57, 8.893], [5.4, 6.366, 7.46], [3.919, 6.022, 5.41], [6.625, 0.3, 8.634], [1.715, 1.569, 8.435], [8.845, 9.903, 18.129], [4.995, 1.237, 6.801], [9.597, 8.398, 8.624], [3.162, 4.442, 8.865], [3.12, 7.67, 7.338], [1.366, 6.71, 5.592], [5.913, 4.389, 10.312], [3.835, 2.127, 14.135], [1.712, 9.744, 25.586], [1.713, 6.246, 25.59], [2.904, 0.461, 19.486], [3.834, 4.609, 21.476], [1.71, 2.744, 25.587], [1.409, 9.687, 20.323], [4.804, 4.154, 15.724], [4.171, 0.931, 21.435], [10.205, 6.219, 21.84], [2.647, 6.31, 21.701], [1.609, 3.194, 17.609], [6.332, 10.407, 17.243], [4.117, 4.497, 23.577], [5.549, 0.066, 14.541], [9.366, 4.502, 23.576], [2.862, 7.995, 25.162], [5.225, 9.763, 21.992], [0.105, 9.725, 21.966], [9.37, 7.994, 23.577], [5.056, 4.553, 19.863], [2.859, 0.995, 25.159], [6.637, 0.997, 23.773], [1.137, 6.255, 20.257], [0.276, 9.744, 24.057], [5.527, 6.246, 24.061], [4.028, 8.034, 21.436], [9.058, 8.214, 21.459], [9.363, 1.001, 23.574], [1.392, 4.497, 23.772], [9.403, 9.748, 25.525], [9.401, 2.749, 25.527], [2.868, 2.648, 21.351], [9.404, 6.246, 25.532], [10.492, 8.145, 19.994], [7.468, 4.842, 20.479], [4.522, 0.161, 18.208], [9.152, 4.331, 21.43], [6.641, 4.498, 23.771], [6.38, 3.412, 17.916], [10.473, 2.739, 21.949], [2.52, 4.708, 19.781], [4.113, 0.996, 23.576], [6.964, 6.246, 25.59], [4.154, 9.747, 25.534], [4.052, 9.117, 17.034], [6.455, 3.042, 19.929], [8.108, 0.997, 25.158], [2.48, 7.976, 19.74], [4.154, 6.244, 25.53], [8.113, 7.995, 25.161], [1.396, 7.996, 23.771], [2.859, 4.494, 25.161], [6.96, 2.748, 25.588], [6.644, 7.995, 23.773], [5.523, 2.747, 24.06], [6.962, 9.745, 25.587], [9.304, 0.92, 21.47], [5.201, 8.103, 19.846], [5.524, 9.745, 24.062], [0.192, 0.836, 19.953], [7.974, 7.391, 20.067], [0.274, 2.747, 24.058], [5.232, 6.269, 21.861], [8.111, 4.497, 25.16], [1.388, 0.996, 23.77], [0.536, 4.791, 16.61], [0.276, 6.247, 24.061], [5.365, 2.777, 21.876], [6.248, 6.452, 19.519], [4.119, 8.002, 23.58], [4.15, 2.746, 25.529], [2.733, 9.821, 14.12], [6.855, 5.82, 14.237], [8.029, 9.503, 11.623], [7.244, 6.585, 17.717], [8.194, 2.45, 20.791], [8.078, 8.998, 15.895], [0.737, 6.284, 18.239], [9.381, 2.318, 14.581], [0.441, 0.815, 15.129], [2.502, 5.629, 16.42], [1.81, 7.389, 13.992], [9.353, 3.723, 16.335], [4.034, 1.649, 17.02], [10.43, 4.476, 19.943], [2.765, 9.762, 21.731], [9.558, 6.284, 16.23], [5.821, 1.943, 15.49], [2.189, 1.945, 15.652], [8.078, 1.222, 16.033], [2.056, 9.505, 9.904], [4.114, 0.68, 12.61], [3.285, 5.271, 14.374], [3.131, 5.143, 12.307], [9.293, 7.719, 17.825], [5.775, 8.702, 15.595], [0.383, 9.157, 14.739], [1.358, 2.739, 19.798], [4.056, 4.318, 17.713], [0.804, 8.657, 16.742], [1.28, 3.805, 14.947], [7.57, 4.994, 16.225], [8.079, 9.91, 21.43], [2.648, 7.518, 17.51]]}, "structure_after_r2SCAN": {"cell_angstrom": [10.5, 10.5, 31.0], "elements": "O Si O Si O O O Si Si Si Si O O O O O O O Si O O O O O O O O Si Si O O O Si Si Si Si O O O O O Si O Si Si O O Si O O O Si Si Si O O Si O O O O O O O O O O Si Si O O Si O O O O Hf O Hf O Hf O O O O O O O Hf O O O O Hf O Hf Hf Hf Hf Hf O O O O O O O O Hf Hf O O O O O O O O Hf Hf O O Hf O Hf O O Hf O Hf O Hf O O Hf O Hf O Hf Hf O Hf O O O O O O O O O Gd O O O O O O O O Ce Gd O O Ce Gd O Ce Gd Ce Ce Ce O O Gd O Gd", "tags": "111000110111011110001100110111010010110011110001111000000001000001000001122112111111121221121221221122221211112111222112122222222112112122121122111111111111111111111111111111111", "positions_angstrom": [[8.566, 4.785, 12.416], [7.114, 4.639, 13.119], [6.267, 2.907, 9.652], [8.991, 2.382, 6.513], [5.299, 9.043, 7.412], [9.316, 6.219, 5.427], [3.433, 8.654, 12.0], [7.834, 0.68, 11.718], [4.609, 7.704, 7.995], [1.992, 5.418, 11.263], [8.088, 10.354, 16.714], [2.766, 1.305, 10.93], [9.418, 9.768, 7.774], [8.6, 1.29, 12.952], [7.024, 5.451, 9.851], [2.038, 6.928, 10.621], [4.48, 4.944, 9.755], [3.86, 3.095, 8.3], [1.38, 1.75, 6.872], [6.755, 5.609, 5.419], [4.332, 7.702, 14.302], [4.288, 7.884, 9.591], [10.026, 8.776, 5.426], [5.055, 3.831, 6.16], [5.998, 4.313, 11.951], [8.328, 1.389, 10.313], [8.08, 2.36, 7.867], [2.936, 8.252, 10.456], [9.61, 5.733, 11.63], [9.245, 7.245, 12.053], [10.437, 7.407, 7.624], [5.423, 1.232, 19.501], [5.292, 5.45, 6.093], [2.692, 6.386, 6.444], [2.491, 0.568, 9.523], [8.342, 5.941, 9.052], [10.583, 9.453, 12.515], [9.575, 5.554, 10.008], [0.071, 2.704, 6.785], [8.96, 0.892, 5.808], [1.995, 4.402, 9.972], [3.066, 8.482, 13.631], [0.578, 5.272, 12.051], [9.515, 8.767, 11.539], [9.948, 10.167, 6.276], [8.339, 5.241, 7.612], [8.464, 3.611, 5.594], [7.294, 1.735, 9.124], [6.212, 0.889, 11.753], [4.653, 6.259, 17.579], [7.355, 3.419, 14.201], [4.161, 2.634, 6.778], [5.199, 0.071, 7.927], [8.218, 5.172, 5.993], [0.951, 0.298, 6.274], [2.693, 2.35, 6.106], [10.4, 7.28, 5.994], [2.547, 5.174, 7.537], [3.906, 0.121, 8.905], [10.171, 8.713, 10.067], [8.208, 7.57, 8.893], [5.4, 6.366, 7.46], [3.919, 6.022, 5.41], [6.625, 0.3, 8.634], [1.715, 1.569, 8.435], [8.913, 9.894, 17.999], [4.995, 1.237, 6.801], [9.597, 8.398, 8.624], [3.162, 4.442, 8.865], [3.12, 7.67, 7.338], [1.366, 6.71, 5.592], [5.913, 4.372, 10.281], [4.031, 2.065, 13.828], [1.605, 9.772, 25.196], [1.606, 6.275, 25.201], [2.924, 0.428, 19.137], [3.77, 4.615, 21.104], [1.603, 2.772, 25.197], [1.368, 9.695, 19.914], [5.028, 3.972, 15.517], [4.074, 0.943, 21.063], [10.151, 6.244, 21.478], [2.584, 6.32, 21.364], [1.798, 3.188, 17.268], [6.454, 10.318, 17.033], [4.01, 4.525, 23.187], [5.654, -0.086, 14.359], [9.26, 4.53, 23.186], [2.756, 8.023, 24.772], [5.121, 9.784, 21.611], [0.04, 9.75, 21.568], [9.263, 8.022, 23.187], [5.018, 4.593, 19.517], [2.752, 1.023, 24.769], [6.531, 1.025, 23.384], [1.131, 6.28, 19.904], [0.17, 9.773, 23.667], [5.421, 6.274, 23.671], [3.947, 8.064, 21.06], [9.015, 8.253, 21.097], [9.256, 1.029, 23.184], [1.285, 4.525, 23.382], [9.296, 9.777, 25.135], [9.294, 2.777, 25.137], [2.803, 2.665, 20.966], [9.298, 6.274, 25.143], [10.475, 8.108, 19.653], [7.421, 4.88, 20.176], [4.622, 0.086, 17.983], [9.126, 4.371, 21.062], [6.535, 4.526, 23.381], [6.478, 3.443, 17.698], [10.426, 2.775, 21.563], [2.501, 4.734, 19.43], [4.006, 1.024, 23.187], [6.857, 6.274, 25.2], [4.047, 9.775, 25.145], [4.171, 9.064, 16.831], [6.425, 3.073, 19.674], [8.002, 1.025, 24.769], [2.459, 7.965, 19.375], [4.047, 6.272, 25.14], [8.006, 8.024, 24.771], [1.29, 8.024, 23.381], [2.752, 4.522, 24.771], [6.854, 2.776, 25.198], [6.537, 8.023, 23.383], [5.417, 2.776, 23.671], [6.856, 9.773, 25.197], [9.268, 0.939, 21.084], [5.16, 8.205, 19.463], [5.418, 9.773, 23.672], [0.202, 0.882, 19.596], [7.935, 7.393, 19.728], [0.167, 2.775, 23.668], [5.163, 6.33, 21.444], [8.004, 4.525, 24.77], [1.281, 1.024, 23.38], [0.58, 4.776, 16.248], [0.169, 6.275, 23.671], [5.263, 2.836, 21.524], [6.188, 6.52, 19.224], [4.012, 8.03, 23.19], [4.044, 2.774, 25.139], [2.767, 10.032, 14.057], [6.676, 5.825, 14.116], [8.122, 9.574, 11.57], [7.2, 6.742, 17.37], [8.172, 2.485, 20.443], [8.335, 9.074, 15.672], [0.838, 6.24, 17.854], [9.54, 2.428, 14.535], [0.465, 0.8, 15.077], [2.648, 5.466, 15.925], [1.778, 7.653, 14.127], [9.385, 3.716, 16.455], [4.193, 1.567, 16.737], [10.389, 4.536, 19.568], [2.666, 9.765, 21.366], [9.585, 6.232, 15.882], [5.946, 1.794, 15.21], [2.332, 1.867, 15.337], [8.161, 1.25, 15.918], [2.061, 9.5, 9.871], [4.216, 0.569, 12.373], [4.057, 5.463, 14.132], [3.133, 5.122, 12.306], [9.345, 7.691, 17.539], [5.968, 8.54, 15.567], [0.208, 9.237, 14.624], [1.299, 2.795, 19.407], [4.086, 4.251, 17.403], [0.757, 8.686, 16.631], [0.96, 3.51, 14.708], [7.518, 4.838, 16.218], [8.035, 9.942, 21.04], [2.64, 7.472, 17.022]]}, "run_times": ["melt and quench of 2 cells with the learned potential PET-MAD, 64 runs (177 atoms): 2,506 to 5,642 s each on 4 vCPUs (AMD EPYC, Intel Xeon).", "r²SCAN relaxation in VASP, 128 runs (177 atoms): 2,319 to 20,330 s each on 16 vCPUs (AMD EPYC, Intel Xeon).", "HSE06 single point in VASP, 4 runs (177 atoms): 1,984 to 5,320 s each on 16 vCPUs (AMD EPYC)."]}